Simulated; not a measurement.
{"formula": "Ag2GeS3", "space_group": "Cc", "property": "infrared spectrum", "method": {"name": "r²SCAN, from the harmonic vibrations at Γ and the Born charges", "program": "dft", "known_error": "In our tests of r²SCAN on 200 measured infrared and Raman lines of 41 crystals, half of the frequencies were within 1.6% and nine in ten within 7%, soft ones worst, but no intensity was compared with a measurement."}, "notes": ["By symmetry, the optical modes are 16A′ + 17A″, seen in both Raman and infrared spectra.", "Only a few kinds of bond are examined in naming a mode's motion, so it may also stretch others.", "The lines are at their harmonic, transverse frequencies. Stability away from Γ wasn't calculated. Intensities are areas, averaged over directions and for a mole of the formula as it's written. A relative one has the largest as 100. Brackets give the direction of the field that is absorbed. Only the main shares of the kinetic energy are given.", "The remaining notes are on the crystal's structure and ground state.", "r²SCAN puts Cu's and Ag's filled d levels too high, so such a compound's gap is typically 0.6 to 1.1 eV too narrow, and can close."], "caution": "Some of these results are doubtful; see the notes after them.", "values": {"infrared_active_lines": 33, "strongest_line_cm-1": 413, "its_intensity_km_per_mol": 295, "total_intensity_km_per_mol": 1480, "highest_polar_longitudinal_frequency_cm-1": 434, "lines": [{"frequency_cm-1": 19, "symmetry": "A′ (⊥ b)", "relative_intensity": 0, "raman_active": true, "kinetic_energy": "Ag 85%"}, {"frequency_cm-1": 31, "symmetry": "A″ (∥ b)", "relative_intensity": 0, "raman_active": true, "kinetic_energy": "Ag 88%"}, {"frequency_cm-1": 36, "symmetry": "A′ (⊥ b)", "relative_intensity": 0, "raman_active": true, "kinetic_energy": "Ag 83%"}, {"frequency_cm-1": 37, "symmetry": "A″ (∥ b)", "relative_intensity": 0, "raman_active": true, "kinetic_energy": "Ag 87%"}, {"frequency_cm-1": 42, "symmetry": "A′ (⊥ b)", "relative_intensity": 0, "raman_active": true, "kinetic_energy": "Ag 86%"}, {"frequency_cm-1": 43, "symmetry": "A″ (∥ b)", "relative_intensity": 0, "raman_active": true, "kinetic_energy": "Ag 92%"}, {"frequency_cm-1": 61, "symmetry": "A″ (∥ b)", "relative_intensity": 0, "raman_active": true, "kinetic_energy": "Ag 85%"}, {"frequency_cm-1": 62, "symmetry": "A′ (⊥ b)", "relative_intensity": 2, "raman_active": true, "kinetic_energy": "Ag 70%, Ge 17%"}, {"frequency_cm-1": 69, "symmetry": "A″ (∥ b)", "relative_intensity": 0, "raman_active": true, "kinetic_energy": "Ag 78%"}, {"frequency_cm-1": 92, "symmetry": "A′ (⊥ b)", "relative_intensity": 0, "raman_active": true, "kinetic_energy": "Ge 47%, Ag 40%"}, {"frequency_cm-1": 104, "symmetry": "A′ (⊥ b)", "relative_intensity": 11, "raman_active": true, "kinetic_energy": "Ag 62%, S 22%, Ge 17%"}, {"frequency_cm-1": 118, "symmetry": "A″ (∥ b)", "relative_intensity": 0, "raman_active": true, "kinetic_energy": "Ge 43%, Ag 33%, S 24%"}, {"frequency_cm-1": 123, "symmetry": "A″ (∥ b)", "relative_intensity": 5, "raman_active": true, "kinetic_energy": "Ag 40%, Ge 33%, S 26%"}, {"frequency_cm-1": 148, "symmetry": "A′ (⊥ b)", "relative_intensity": 3, "raman_active": true, "kinetic_energy": "Ge 56%, S 24%, Ag 20%"}, {"frequency_cm-1": 173, "symmetry": "A″ (∥ b)", "relative_intensity": 0, "raman_active": true, "kinetic_energy": "Ge 60%, S 30%"}, {"frequency_cm-1": 189, "symmetry": "A′ (⊥ b)", "relative_intensity": 11, "raman_active": true, "kinetic_energy": "S 88%"}, {"frequency_cm-1": 194, "symmetry": "A″ (∥ b)", "relative_intensity": 3, "raman_active": true, "kinetic_energy": "S 84%"}, {"frequency_cm-1": 203, "symmetry": "A′ (⊥ b)", "relative_intensity": 46, "raman_active": true, "kinetic_energy": "S 83%"}, {"frequency_cm-1": 216, "symmetry": "A′ (⊥ b)", "relative_intensity": 14, "raman_active": true, "kinetic_energy": "S 85%"}, {"frequency_cm-1": 228, "symmetry": "A″ (∥ b)", "relative_intensity": 0, "raman_active": true, "kinetic_energy": "S 90%"}, {"frequency_cm-1": 233, "symmetry": "A′ (⊥ b)", "relative_intensity": 19, "raman_active": true, "kinetic_energy": "S 88%"}, {"frequency_cm-1": 239, "symmetry": "A″ (∥ b)", "relative_intensity": 21, "raman_active": true, "kinetic_energy": "S 86%"}, {"frequency_cm-1": 240, "symmetry": "A″ (∥ b)", "relative_intensity": 18, "raman_active": true, "kinetic_energy": "S 83%"}, {"frequency_cm-1": 252, "symmetry": "A′ (⊥ b)", "relative_intensity": 9, "raman_active": true, "kinetic_energy": "S 87%"}, {"frequency_cm-1": 253, "symmetry": "A″ (∥ b)", "relative_intensity": 7, "raman_active": true, "kinetic_energy": "S 90%"}, {"frequency_cm-1": 291, "symmetry": "A′ (⊥ b)", "relative_intensity": 69, "raman_active": true, "kinetic_energy": "S 79%, Ge 20%", "motion": "stretches Ge–S"}, {"frequency_cm-1": 305, "symmetry": "A″ (∥ b)", "relative_intensity": 4, "raman_active": true, "kinetic_energy": "S 87%", "motion": "stretches Ge–S"}, {"frequency_cm-1": 314, "symmetry": "A′ (⊥ b)", "relative_intensity": 35, "raman_active": true, "kinetic_energy": "S 91%", "motion": "stretches Ge–S"}, {"frequency_cm-1": 327, "symmetry": "A″ (∥ b)", "relative_intensity": 48, "raman_active": true, "kinetic_energy": "S 79%, Ge 21%", "motion": "stretches Ge–S"}, {"frequency_cm-1": 376, "symmetry": "A″ (∥ b)", "relative_intensity": 32, "raman_active": true, "kinetic_energy": "S 88%", "motion": "stretches Ge–S"}, {"frequency_cm-1": 392, "symmetry": "A′ (⊥ b)", "relative_intensity": 17, "raman_active": true, "kinetic_energy": "S 80%, Ge 20%", "motion": "stretches Ge–S"}, {"frequency_cm-1": 413, "symmetry": "A′ (⊥ b)", "relative_intensity": 100, "raman_active": true, "kinetic_energy": "S 64%, Ge 36%", "motion": "stretches Ge–S"}, {"frequency_cm-1": 414, "symmetry": "A″ (∥ b)", "relative_intensity": 26, "raman_active": true, "kinetic_energy": "S 65%, Ge 35%", "motion": "stretches Ge–S"}]}, "structure": {"cell": {"a": 6.739, "b": 12.371, "c": 6.639, "beta": 105.44}, "sites": [["Ag", "4a", 0, 0.0971, 0], ["Ag", "4a", 0.0213, 0.2593, 0.5112], ["Ge", "4a", 0.4751, 0.0804, 0.4801], ["S", "4a", 0.1058, 0.4334, 0.3427], ["S", "4a", 0.1252, 0.2753, 0.9027], ["S", "4a", 0.1406, 0.0812, 0.3997]], "relaxed_in": "r²SCAN", "starting_structure": "a calculated one from the Open Quantum Materials Database"}, "ground_state": {"method": "r²SCAN", "program": "dft", "energy_above_hull_meV_per_atom": 7, "magnetic_order": "none"}, "notes_on_the_results": {"notes": ["The Born charges, as means over directions and each element's atoms, are 1.10 for Ag, 3.09 for Ge and −1.76 for S. A line's dipole needn't follow from the mean Born charges, since their principal values run from −3.40 to −0.93 for S.", "The lowest vibration at Γ, at 19 cm⁻¹, is too near zero to tell whether the crystal would distort.", "The remaining notes are on the crystal's structure and ground state.", "Started from a learned potential's guess instead, DFT relaxes the crystal into another form, with space group Cc and 21.77 Å³ per atom, which is 7 meV per atom lower.", "The crystal lies 7 meV per atom above another structure of this formula, one from our own calculations in space group Cc too but with its atoms arranged differently."]}, "run_times": {"this_property": ["r²SCAN DFPT Γ-point phonons, permittivity and Born charges with their ground state (12 atoms, 96 k-points, 8×8×8 k-mesh for the density and further k-points of its own for the field's response): 4.8 min on 16 vCPUs (AMD EPYC)."]}}